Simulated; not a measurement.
{"formula": "TaSi2", "space_group": "I4/mmm", "property": "electron–phonon coupling and superconductivity", "method": {"name": "Harmonic phonons and their coupling to the electrons by linear response in PBEsol, with spin–orbit coupling, and then the isotropic Eliashberg equations, with an assumed μ* of 0.13, the conventional value (arXiv:cond-mat/9604124), which we take at the phonons' root mean square energy", "program": "dft", "known_error": "In our tests on 11 heavy superconductors it gave 0.4 to 3.4 times the measured transition temperatures, and typically 0.8 times."}, "notes": ["The mesh of phonons stands for a supercell 12 Å wide. The electrons' smearing of 0.4 eV, with which the phonons were calculated, can hide a weak charge-density wave. For the sums over the Fermi surface, the phonons and their coupling were interpolated onto a much denser mesh.", "A transition temperature of zero means that none was found down to 0.1 K.", "It's in PBEsol since we don't run r²SCAN's linear response with spin–orbit coupling."], "caution": "Some of these results are doubtful; see the notes after them.", "structure": {"cell": {"a": 3.267, "c": 8.153}, "sites": [["Ta", "2a", 0, 0, 0], ["Si", "4e", 0, 0, 0.3317]], "relaxed_in": "r²SCAN", "starting_structure": "a calculated one from the Alexandria database"}, "values": {"electron_phonon_coupling_lambda": 0.29, "lambda_by_the_element_that_moves": {"Ta": 0.11, "Si": 0.18}, "three_lowest_branches_share_of_lambda_percent": 40, "most_strongly_coupled_share_of_the_zone_that_gives_half_of_lambda_percent": 36, "superconducting_temperature_K": 0.0, "superconducting_temperature_at_other_mu_star_K": {"0.10": 0, "0.16": 0}, "superconducting_temperature_anisotropic_K": 0.0, "sommerfeld_coefficient_with_phonon_enhancement_mJ_per_K2_per_mol_of_formula_units": 2.5, "states_of_both_spins_at_fermi_level_per_eV_per_atom": 0.27, "plasma_energy_eV": 5.6, "root_mean_square_fermi_speed_1e6_m_per_s": 0.79, "coupling_weighted_logarithmic_mean_phonon_energy_meV": 25, "coupling_weighted_root_mean_square_phonon_energy_meV": 31, "lambda_times_mean_square_phonon_energy_meV2": 280, "phonon_energy_below_which_half_of_lambda_lies_meV": 32, "highest_phonon_energy_meV": 45}, "measured": ["Measured on TaSi2 (P6222): Sommerfeld coefficient 1.07 mJ/(K²·mol of atoms) (low-temperature specific heat).", "Measured on TaSi2 (P6222): plasma energy 3.45 eV (optical).", "Measured on TaSi2 (P6222): plasma energy 2.7 eV (optical).", "Measured on TaSi2 (P6222): superconducting temperature 0.353 K."], "ground_state": {"method": "r²SCAN", "program": "dft", "energy_above_hull_meV_per_atom": 82, "magnetic_order": "none"}, "notes_on_the_results": {"notes": ["The values aren't for the structure given, but for the one to which it relaxes again in PBEsol without spin–orbit coupling, where its volume is 0.7% smaller.", "With an eighth of the points on the mesh for the Fermi surface, λ comes out within 1%. The full mesh's density of states is within 3% of the converged one. The phonons' own mesh wasn't refined. At q = (0.5, 0, 0.5) in the reciprocal axes of the cell that is given, where a distortion would double the primitive cell, the phonons are merely interpolated, so an instability there could be missed.", "The remaining notes are on the crystal's structure and ground state.", "The crystal lies 82 meV per atom above another structure of this formula, a measured one (COD 1532207) in space group P6_422."]}, "run_times": {"this_property": ["PBEsol single point (3 atoms, 200 k-points): 4 s on 4 vCPUs (AMD EPYC).", "PBEsol relaxation, 2 runs (3 atoms): 8 s (864 k-points, 5 steps) and 12 s (4,800 k-points, 4 steps) on 4 vCPUs (AMD EPYC).", "PBEsol+SOC DFPT electron–phonon coupling with its ground state, Boltzmann resistivity and Eliashberg equations (3 atoms, 864 k-points, 32-point q-mesh, 16,384-point fine k- and q-mesh): 33 min on 60 vCPUs (Intel Xeon).", "Together these used 33 vCPU-hours."]}}